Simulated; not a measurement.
{"what": "the O 1s, Ga 2p and Si 2p XPS lines at a defect", "defect": "a vacancy of N", "passivant": "2 H", "place": "0.5 Å into the GaN from interface 1, GaN(1-100) under SiO₂", "stack": "SiO₂ on GaN(1-100)", "model": "The clean cell has 269 atoms and is 12.7 × 10.4 Å in the plane. It repeats 13 Å of GaN and 12 Å of amorphous SiO₂, with no vacuum. In the plane the GaN has r²SCAN's lattice constant (a = 3.184 Å). The film is one small, fully bonded network of about 2.2 g/cm³, which stands in for the glass. Each face has seven Ga–O and seven N–Si bonds to the film. The cell is one of 48 networks that were annealed by switching bonds under a model of springs, with four H atoms on chosen sorts of site. The learned potential PET-MAD relaxed the lowest, and r²SCAN chose among eight for a low energy, a clean gap, a small field in the channel and a usual density. The cell was aged until 47 anneals and pushes with PET-MAD proposed nothing that r²SCAN put 0.01 eV lower. r²SCAN then relaxed its atoms and its period. A real interface has many local structures, and this is only one.", "method": "XPS binding energies by ΔSCF in VASP 6.6.1, with plane waves to 420 eV and PAW potentials, in the screened hybrid HSE06, the meta-GGA r²SCAN and the GGA PBEsol, each self-consistent. A binding energy is the total energy with one core electron taken from one atom, less the ground state's, with the atoms held. The valence electrons relax about the hole. The hole is spherical and has no spin, and the other core electrons are frozen, so there are no multiplets, spin–orbit splittings, satellites or widths. The structures were relaxed beforehand in our DFT code's HSE06. The runs have the one k-point (¼, ¼, ¼). The electron leaves the cell, and the hole's periodic images are removed by this study's own solution of Komsa and Pasquarello's model, with the layers' calculated optical permittivities. That leaves a lone hole at its nearest interface, with the thick layer on each side going on for ever, and with any layer of under 8.5 Å between them as it is. No layer has free carriers. The defect has the lowest form that a search found near its site, from starts that were built by rule or proposed by learned potentials. It's named as it was built, and its bonds show what it became. Only a few of the added and near atoms have a hole. Most near ones were picked for a bond to an added atom or for the largest change of their potential in our DFT code, so they aren't typical. Each charge has the spin that a search for lower electronic states found in our DFT code, and keeps it with the hole. Of the charges that stayed at the defect, those given are up to three that HSE06 has lowest as the Fermi level crosses the gap of GaN, with the one at its top, and the neutral one of a bare O vacancy. None under −4 was tried, and those over +4 only for some impurities and added protons. The defect's own images are removed by that model too, with static permittivities, and its cell is lined up with the clean stack at the far atoms. The PAW files are Ga_d, H, N, O and Si_GW. VASP's warning from BRMIX comes once, as a charged cell's run starts from neutral atoms' densities, and is harmless there. Where mixing didn't settle, a run went on by direct minimisation, and any error from FEXCP is that first try's.", "known_errors": "Against measurements, this study's HSE06 values (r²SCAN's at metals) were off on average by 0.32 eV (28.4%) in 55 shifts of atoms at interfaces or defects (with the right sign in 50 of the 51 of 0.3 eV or more), 0.33 eV (12.1%) in 16 shifts between layers (with the right sign in 16 of the 16 of 0.3 eV or more) and 0.42 eV (42% of a typical shift of 1 eV) in 38 lines counted from another element's or from a metal's Fermi level. Our marks are 25% with nine right signs in ten for each of the first two groups, and 0.5 eV for the third. By those, the first misses. Without GeO₂'s values, whose miss led us to change Ge's PAW file, the first group was 0.29 eV (26.6%) off, and the first misses. 49 more measured values have no calculated one. A measured peak's assignment to a bonding is itself often inferred, and some were measured on another shell, as Ga's and Ge's 3d. Of the shifts in the first two groups, O's 12 were 0.50 eV (32.1%) off; Ga's 6 were 0.39 eV (55%) off, too small; Si's 36 were 0.20 eV (10.8%) off. As a test of the frozen core, HSE06's shifts between gas molecules were set against all-electron ΔSCF in PySCF: O 1s was, on average over 15 shifts, 0.02 eV (1%) off; Ga 2p was, on average over 2 shifts, 0.08 eV (5%) too large; Si 2p was, on average over 5 shifts, 0.26 eV (12%) too large. In r²SCAN, a cell of twice the area moved six shifts in three clean stacks by up to 0.04 eV (4% of a shift of 1 eV), and a 4 × 4 mesh of k-points by up to 0.01. A shift between two layers includes this model's interface dipole. Its error can only be judged from the band offsets, which have the functional's own error too. Over this study's defects the size checks average 0.02, 0.03 and 0.07 eV at charges 0, ±1 and ±2 (about 9, 3 and 6% of the initial-state changes), though far-reaching forms have none. At ±3 and ±4, where few have one, the correction for the defect's images averages 0.4 eV (25%). No higher charge has one, so those are the least sure. ", "notes": ["With the defect in charge +3, the passivant has left the vacancy's neighbours, and bonds only to O266 and N155; Si183 lies 1.8 Å from its own site in the clean stack.", "With the defect in charge +1, a neighbouring O has moved into the vacant site; Si183 lies 2.0 Å from its own site in the clean stack; O200 has moved onto the site of N148.", "With the defect in charge 0, a neighbouring O has moved into the vacant site; Si183 lies 1.9 Å from its own site in the clean stack; O200 has moved onto the site of N148.", "An unpaired electron splits the lines of the atoms that it lies on, and the values are of the mean.", "No value is given where the hole pulls an empty level under the filled ones, and draws electrons into it, which sudden photoemission need not do. That is so in r²SCAN and PBEsol for Ga145 in charge +3, and in PBEsol for Ga131 in charge +3.", "A hole and its periodic images can pull an empty level under the filled ones, and the lowest state then has electrons in that level, which sudden photoemission need not put there. Where that happened or was likely, or the run didn't settle, the value is instead that of the state which direct minimisation reaches from the ground state's orbitals, with no empty bands, of which VASP warns. That is so in r²SCAN for Ga131 in charge +3."], "conventions": "A shift is positive where the binding energy is higher, and counts from a layer's mean line in the clean stack: O 1s and Si 2p from that of the amorphous SiO₂ and Ga 2p from that of the GaN. A mean line is that of the layer's regular inner atoms, with their mean initial state and the mean screening of up to three of them. A shift's initial-state part is that of the core's Kohn–Sham level in the ground state, and its final-state part is the rest, which comes from how the hole is screened. Each binding energy is calculated as a difference from the same line in a gas, and put on an absolute scale by the measured O 1s at 539.9 eV in H₂O (as given in Huang, J. Chem. Theory Comput., 20, 7990, 2024) and Si 2p at 107.3 eV in SiH₄ (as given in Ozaki, arXiv:1607.05544, 2016). A shift uses no measured value. The valence edge of GaN is its bulk's, at the layer's middle in the clean stack, in each functional's own bands, and a crystal's includes spin–orbit coupling. Its distance from this cell's last filled level is our DFT code's, with r²SCAN's for PBEsol. A measurement from the Fermi level is higher by that level's height over the edge. An IAO charge is an atom's charge in our DFT code's intrinsic atomic orbitals, in HSE06, without the hole. Atoms keep their numbers in the clean stack. A depth counts from the plane that divides two layers, which an interface's own atoms can lie on either side of. Both interfaces are GaN(1-100) under SiO₂. Added atoms follow the last. A change is an atom's binding energy with the defect, less its own in the clean stack. Places in Å count from the defect's centre, with z across the layers. In the model of the images the defect is three Gaussian charges of either sign, at that centre and 4 Å above and below it, which add up to its own and are fitted to the far atoms' levels.", "mean_lines_of_the_clean_stack": [{"line": "Ga 2p", "layer": "GaN", "inner_atoms": 48, "of_which_a_hole_counts_in_the_mean": 1, "shift_eV": "the zero", "Ga 2p binding energy from the valence edge of GaN, less that of gaseous GaCl₃ from the vacuum, eV": {"HSE06": -11.11, "r²SCAN": -10.53, "PBEsol": -10.19}, "standard_deviation_of_their_initial_state_shifts_in_PBEsol_eV": 0.05, "slope_of_the_layer's_initial_state_shifts_along_z_in_PBEsol_eV_per_nm": 0.0, "part of the line that is screening by the other layers, in the continuum model, eV": 0.05}, {"line": "Si 2p", "layer": "amorphous SiO₂", "inner_atoms": 19, "of_which_a_hole_counts_in_the_mean": 3, "shift_eV": "the zero", "Si 2p binding energy from the valence edge of GaN, eV": {"HSE06": 100.63, "r²SCAN": 101.19, "PBEsol": 101.28}, "standard_deviation_of_their_initial_state_shifts_in_PBEsol_eV": 0.22, "slope_of_the_layer's_initial_state_shifts_along_z_in_PBEsol_eV_per_nm": 0.37, "part of the line that is screening by the other layers, in the continuum model, eV": -0.16}, {"line": "O 1s", "layer": "amorphous SiO₂", "inner_atoms": 36, "of_which_a_hole_counts_in_the_mean": 3, "shift_eV": "the zero", "O 1s binding energy from the valence edge of GaN, eV": {"HSE06": 529.73, "r²SCAN": 530.36, "PBEsol": 530.69}, "standard_deviation_of_their_initial_state_shifts_in_PBEsol_eV": 0.16, "slope_of_the_layer's_initial_state_shifts_along_z_in_PBEsol_eV_per_nm": 0.37, "part of the line that is screening by the other layers, in the continuum model, eV": -0.13}], "the_same_atoms_in_the_clean_stack": [{"atom": "O266", "place": "0.8 Å into the amorphous SiO₂ from interface 1", "bonds_angstrom": {"Si171": 1.594, "Ga147": 1.818}, "bond_angles_degrees": [124], "iao_charge": -0.85, "O 1s shift, eV": {"HSE06": -1.26, "r²SCAN": -1.28, "PBEsol": -1.27}, "parts_of_PBEsol's_shift_eV": {"initial_state": -0.22, "final_state": -1.05}}, {"atom": "Ga145", "place": "0.7 Å into the GaN from interface 1", "bonds_angstrom": {"O200": 1.828, "N132": 1.94, "N144": 1.948, "N146": 1.972}, "iao_charge": 0.97, "Ga 2p shift, eV": {"HSE06": 0.2, "r²SCAN": 0.19, "PBEsol": 0.18}, "parts_of_PBEsol's_shift_eV": {"initial_state": -0.17, "final_state": 0.35}}, {"atom": "Si183", "place": "1.1 Å into the amorphous SiO₂ from interface 1", "bonds_angstrom": {"O200": 1.596, "O212": 1.607, "O208": 1.632, "N148": 1.806}, "iao_charge": 1.72, "Si 2p shift, eV": {"HSE06": -0.61, "r²SCAN": -0.64, "PBEsol": -0.62}, "parts_of_PBEsol's_shift_eV": {"initial_state": -0.03, "final_state": -0.59}}, {"atom": "Ga131", "place": "1.4 Å into the GaN from interface 1", "bonds_angstrom": {"N132": 1.936, "N148": 2.001, "N119": 2.03, "N155": 2.112}, "iao_charge": 0.88, "Ga 2p shift, eV": {"HSE06": 0.79, "r²SCAN": 0.74, "PBEsol": 0.7}, "parts_of_PBEsol's_shift_eV": {"initial_state": 0.55, "final_state": 0.15}}], "with_the_defect": [{"charge": "+3", "net_spin_moment_mu_B": 0, "place": "0.3 Å into the amorphous SiO₂ from interface 1", "new_bonds_angstrom": {"Ga131–Ga143": 2.46, "Ga147–O200": 1.79, "N155–H271": 1.02, "Si183–O227": 1.66, "O266–H270": 0.97}, "broken_bonds_angstrom": {"Ga131–N155": 3.31, "Ga145–O200": 4.4, "Ga159–O227": 2.76}, "atoms_with_a_hole": [{"atom": "O266", "which": "bonded to the added H", "place": "1.0 Å into the amorphous SiO₂ from interface 1", "bonds_angstrom": {"H270": 0.972, "Si171": 1.669, "Ga147": 2.049}, "bond_angles_degrees": [109, 114, 121], "iao_charge": -0.73, "O 1s shift, eV": {"HSE06": 3.24, "r²SCAN": 3.14, "PBEsol": 2.92}, "parts_of_PBEsol's_shift_eV": {"initial_state": 3.49, "final_state": -0.57}, "change_eV": {"HSE06": 4.5, "r²SCAN": 4.42, "PBEsol": 4.19}, "parts_of_PBEsol's_change_eV": {"initial_state": 3.71, "final_state": 0.48}}, {"atom": "Ga145", "which": "4.6 Å from the defect's centre", "place": "1.2 Å into the GaN from interface 1", "bonds_angstrom": {"N144": 1.847, "N132": 1.856, "N146": 1.891}, "bond_angles_degrees": [115, 117, 120], "iao_charge": 0.98, "Ga 2p shift, eV": {"HSE06": 2.28}, "change_eV": {"HSE06": 2.08}}, {"atom": "Si183", "which": "2.8 Å from the defect's centre", "place": "1.8 Å into the amorphous SiO₂ from interface 1", "bonds_angstrom": {"O212": 1.583, "O208": 1.604, "O200": 1.614, "O227": 1.665}, "iao_charge": 1.79, "Si 2p shift, eV": {"HSE06": 1.04, "r²SCAN": 0.97, "PBEsol": 0.9}, "parts_of_PBEsol's_shift_eV": {"initial_state": 1.34, "final_state": -0.44}, "change_eV": {"HSE06": 1.65, "r²SCAN": 1.61, "PBEsol": 1.52}, "parts_of_PBEsol's_change_eV": {"initial_state": 1.37, "final_state": 0.15}}, {"atom": "Ga131", "which": "2.8 Å from the defect's centre", "place": "1.9 Å into the GaN from interface 1", "bonds_angstrom": {"N119": 1.893, "N132": 1.942, "Ga143": 2.464}, "bond_angles_degrees": [109, 110, 112], "iao_charge": 0.57, "Ga 2p shift, eV": {"HSE06": 1.58, "r²SCAN": 1.49}, "change_eV": {"HSE06": 0.79, "r²SCAN": 0.75}}], "near_atoms_angstrom": {"O200": [-1.51, 0.12, 0.06], "Ga147": [-1.13, -1.26, -1.03], "H271": [1.49, 1.24, -0.42], "H270": [-0.35, -2.0, 1.27], "N155": [2.38, 0.74, -0.4], "Ga153": [2.07, -1.14, -1.03], "O266": [-0.98, -2.42, 0.65], "Si183": [-2.34, 0.1, 1.44], "Ga131": [-0.19, 1.63, -2.28], "O260": [1.76, -2.17, 0.43], "O212": [-1.31, 0.01, 2.64], "Si169": [2.89, 0.84, 1.37], "Ga143": [-2.64, 1.56, -2.07], "H161": [1.84, 3.58, 0.36], "N132": [0.41, 3.47, -2.11], "Si171": [-0.82, -4.08, 0.53], "O222": [2.86, 2.31, 2.02], "Si172": [1.99, -3.74, 0.4], "Ga137": [3.68, 1.52, -1.91], "O244": [0.66, -4.46, 1.02], "Ga145": [-1.18, 4.22, -1.51], "Ga149": [2.01, 4.05, -1.09]}, "PBEsol's initial-state changes of the near atoms' lines, with no hole, eV": {"O200 1s": 1.86, "Ga147 2p": 1.93, "N155 1s": 1.39, "Ga153 2p": 1.51, "O266 1s": 3.71, "Si183 2p": 1.37, "Ga131 2p": 1.27, "O260 1s": 1.7, "O212 1s": 1.44, "Si169 2p": 0.91, "Ga143 2p": 1.32, "N132 1s": 1.56, "Si171 2p": 2.05, "O222 1s": 1.01, "Si172 2p": 1.34, "Ga137 2p": 1.17, "O244 1s": 1.5, "Ga149 2p": 1.19}}, {"charge": "+1", "net_spin_moment_mu_B": 0, "place": "0.3 Å into the amorphous SiO₂ from interface 1", "new_bonds_angstrom": {"Ga131–O200": 1.87, "Ga143–O200": 1.9, "Ga145–H270": 1.54, "Ga147–O200": 1.92, "Si183–O227": 1.63, "Si183–H271": 1.44}, "broken_bonds_angstrom": {"Ga145–O200": 3.29, "Ga159–O227": 2.94, "Si183–O200": 3.4}, "atoms_with_a_hole": [{"atom": "O266", "which": "3.6 Å from the defect's centre", "place": "0.7 Å into the amorphous SiO₂ from interface 1", "bonds_angstrom": {"Si171": 1.602, "Ga147": 1.832}, "bond_angles_degrees": [124], "iao_charge": -0.87, "O 1s shift, eV": {"HSE06": -0.86, "r²SCAN": -0.89, "PBEsol": -0.9}, "parts_of_PBEsol's_shift_eV": {"initial_state": 0.24, "final_state": -1.14}, "change_eV": {"HSE06": 0.4, "r²SCAN": 0.39, "PBEsol": 0.37}, "parts_of_PBEsol's_change_eV": {"initial_state": 0.45, "final_state": -0.08}}, {"atom": "Ga145", "which": "bonded to the added H", "place": "0.7 Å into the GaN from interface 1", "bonds_angstrom": {"H270": 1.544, "N132": 1.961, "N144": 1.98, "N146": 2.009}, "iao_charge": 0.67, "Ga 2p shift, eV": {"HSE06": 0.21, "r²SCAN": 0.24, "PBEsol": 0.22}, "parts_of_PBEsol's_shift_eV": {"initial_state": 0.09, "final_state": 0.13}, "change_eV": {"HSE06": 0.02, "r²SCAN": 0.06, "PBEsol": 0.04}, "parts_of_PBEsol's_change_eV": {"initial_state": 0.26, "final_state": -0.22}}, {"atom": "Si183", "which": "bonded to the added H", "place": "1.9 Å into the amorphous SiO₂ from interface 1", "bonds_angstrom": {"H271": 1.436, "O212": 1.576, "O208": 1.609, "O227": 1.631}, "iao_charge": 1.61, "Si 2p shift, eV": {"HSE06": -0.21, "r²SCAN": -0.27, "PBEsol": -0.28}, "parts_of_PBEsol's_shift_eV": {"initial_state": 0.19, "final_state": -0.47}, "change_eV": {"HSE06": 0.4, "r²SCAN": 0.37, "PBEsol": 0.34}, "parts_of_PBEsol's_change_eV": {"initial_state": 0.22, "final_state": 0.12}}, {"atom": "Ga131", "which": "2.7 Å from the defect's centre", "place": "1.6 Å into the GaN from interface 1", "bonds_angstrom": {"O200": 1.874, "N132": 1.915, "N119": 1.984, "N155": 2.073}, "iao_charge": 0.94, "Ga 2p shift, eV": {"HSE06": 0.97, "r²SCAN": 0.92, "PBEsol": 0.87}, "parts_of_PBEsol's_shift_eV": {"initial_state": 0.65, "final_state": 0.22}, "change_eV": {"HSE06": 0.17, "r²SCAN": 0.17, "PBEsol": 0.17}, "parts_of_PBEsol's_change_eV": {"initial_state": 0.11, "final_state": 0.06}}], "near_atoms_angstrom": {"H271": [-0.6, -1.34, 0.29], "O200": [0.36, -0.68, -1.34], "H270": [0.34, 2.03, 0.48], "Ga143": [-1.26, 0.1, -1.97], "Si183": [-1.14, -1.4, 1.62], "O208": [-2.05, -0.08, 1.76], "Ga131": [1.99, 0.09, -1.87], "Ga145": [0.33, 2.59, -0.96], "Ga147": [0.34, -2.58, -1.08], "O212": [0.0, -1.32, 2.71], "N160": [-2.87, -0.5, -0.94], "N144": [-1.27, 2.02, -1.97], "Si189": [-3.16, 0.3, 0.68], "N132": [1.89, 2.0, -1.98], "O266": [0.36, -3.56, 0.47], "O227": [-2.15, -2.68, 1.62], "N142": [-1.32, -3.16, -1.94], "Ga159": [-2.88, -2.41, -1.21], "H161": [3.35, 2.32, 0.48], "O224": [-0.61, 4.47, 1.4], "N146": [0.34, 4.59, -1.1]}, "PBEsol's initial-state changes of the near atoms' lines, with no hole, eV": {"O200 1s": 1.69, "Ga143 2p": 0.44, "Si183 2p": 0.22, "O208 1s": 0.54, "Ga131 2p": 0.11, "Ga145 2p": 0.26, "Ga147 2p": 0.54, "O212 1s": 0.61, "N160 1s": 1.17, "N144 1s": 0.42, "Si189 2p": 0.6, "N132 1s": 0.25, "O266 1s": 0.45, "O227 1s": 1.34, "N142 1s": 0.73, "Ga159 2p": 1.52, "O224 1s": 0.5, "N146 1s": 0.16}}, {"charge": "0", "net_spin_moment_mu_B": 1, "hirshfeld_spins_in_dft's_HSE06": {"Ga159": 0.53}, "place": "0.3 Å into the amorphous SiO₂ from interface 1", "new_bonds_angstrom": {"Ga131–O200": 1.87, "Ga143–O200": 1.92, "Ga145–H270": 1.54, "Ga147–O200": 1.93, "Si183–O227": 1.59, "Si183–H271": 1.44}, "broken_bonds_angstrom": {"Ga145–O200": 3.28, "Ga159–O227": 3.3, "Si183–O200": 3.34}, "atoms_with_a_hole": [{"atom": "O266", "which": "3.5 Å from the defect's centre", "place": "0.7 Å into the amorphous SiO₂ from interface 1", "bonds_angstrom": {"Si171": 1.599, "Ga147": 1.839}, "bond_angles_degrees": [124], "iao_charge": -0.87, "O 1s shift, eV": {"HSE06": -1.28, "r²SCAN": -1.3, "PBEsol": -1.29}, "parts_of_PBEsol's_shift_eV": {"initial_state": -0.16, "final_state": -1.13}, "change_eV": {"HSE06": -0.02, "r²SCAN": -0.02, "PBEsol": -0.02}, "parts_of_PBEsol's_change_eV": {"initial_state": 0.05, "final_state": -0.07}}, {"atom": "Ga145", "which": "bonded to the added H", "place": "0.7 Å into the GaN from interface 1", "bonds_angstrom": {"H270": 1.544, "N132": 1.967, "N144": 1.972, "N146": 2.008}, "iao_charge": 0.67, "Ga 2p shift, eV": {"HSE06": -0.2, "r²SCAN": -0.16, "PBEsol": -0.17}, "parts_of_PBEsol's_shift_eV": {"initial_state": -0.3, "final_state": 0.13}, "change_eV": {"HSE06": -0.39, "r²SCAN": -0.34, "PBEsol": -0.34}, "parts_of_PBEsol's_change_eV": {"initial_state": -0.13, "final_state": -0.21}}, {"atom": "Si183", "which": "bonded to the added H", "place": "1.9 Å into the amorphous SiO₂ from interface 1", "bonds_angstrom": {"H271": 1.441, "O227": 1.586, "O212": 1.591, "O208": 1.602}, "iao_charge": 1.63, "Si 2p shift, eV": {"HSE06": -0.86, "r²SCAN": -0.89, "PBEsol": -0.88}, "parts_of_PBEsol's_shift_eV": {"initial_state": -0.39, "final_state": -0.49}, "change_eV": {"HSE06": -0.25, "r²SCAN": -0.25, "PBEsol": -0.26}, "parts_of_PBEsol's_change_eV": {"initial_state": -0.35, "final_state": 0.09}}, {"atom": "Ga131", "which": "2.8 Å from the defect's centre", "place": "1.6 Å into the GaN from interface 1", "bonds_angstrom": {"O200": 1.874, "N132": 1.918, "N119": 1.991, "N155": 2.07}, "iao_charge": 0.94, "Ga 2p shift, eV": {"HSE06": 0.6, "r²SCAN": 0.56, "PBEsol": 0.52}, "parts_of_PBEsol's_shift_eV": {"initial_state": 0.29, "final_state": 0.23}, "change_eV": {"HSE06": -0.19, "r²SCAN": -0.18, "PBEsol": -0.17}, "parts_of_PBEsol's_change_eV": {"initial_state": -0.26, "final_state": 0.09}}], "near_atoms_angstrom": {"O200": [0.43, -0.6, -1.28], "H271": [-0.79, -1.47, 0.28], "H270": [0.42, 2.1, 0.49], "Ga143": [-1.21, 0.15, -1.95], "Si183": [-1.02, -1.2, 1.67], "O212": [0.32, -0.8, 2.43], "O208": [-1.97, 0.09, 1.71], "Ga131": [2.05, 0.15, -1.84], "Ga147": [0.39, -2.52, -1.08], "Ga145": [0.4, 2.66, -0.95], "N160": [-2.81, -0.4, -0.97], "N144": [-1.19, 2.08, -1.97], "Si189": [-3.1, 0.41, 0.62], "N132": [1.97, 2.06, -1.98], "O266": [0.47, -3.48, 0.49], "O227": [-1.85, -2.44, 2.23], "N142": [-1.23, -3.08, -1.97], "Ga159": [-2.83, -2.47, -0.92], "H161": [3.44, 2.39, 0.48], "O224": [-0.43, 4.54, 1.48], "N146": [0.42, 4.66, -1.07]}, "PBEsol's initial-state changes of the near atoms' lines, with no hole, eV": {"O200 1s": 1.26, "Ga143 2p": -0.13, "Si183 2p": -0.35, "O212 1s": 0.1, "O208 1s": -0.08, "Ga131 2p": -0.26, "Ga147 2p": 0.02, "Ga145 2p": -0.13, "N160 1s": 0.18, "N144 1s": -0.05, "Si189 2p": -0.07, "N132 1s": -0.1, "O266 1s": 0.05, "O227 1s": 0.43, "N142 1s": -0.13, "Ga159 2p": -0.1, "O224 1s": 0.19, "N146 1s": -0.12}}], "agreement_of_the_functionals_on_the_changes": {"margin": 0.1, "all methods": {"on_each_atom's_sign": {"agree": 9, "disagree": 0, "too_close_to_tell": 2}, "on_each_pair's_order": {"agree": 51, "disagree": 0, "too_close_to_tell": 4}}, "r²SCAN against HSE06": {"on_each_atom's_sign": {"agree": 9, "disagree": 0, "too_close_to_tell": 2}, "on_each_pair's_order": {"agree": 51, "disagree": 0, "too_close_to_tell": 4}, "mean_difference": -0.00909, "mean_absolute_difference_as_percent_of_the_mean_size": 3.4, "mean_absolute_difference_in_changes_between_atoms_as_percent_of_their_mean_size": 3.3}, "PBEsol against HSE06": {"on_each_atom's_sign": {"agree": 8, "disagree": 0, "too_close_to_tell": 2}, "on_each_pair's_order": {"agree": 41, "disagree": 0, "too_close_to_tell": 4}, "mean_difference": -0.045, "mean_absolute_difference_as_percent_of_the_mean_size": 7.9, "mean_absolute_difference_in_changes_between_atoms_as_percent_of_their_mean_size": 7.8}}, "median minutes for one hole on 32 CPUs, with each functional starting from the last one's orbitals": {"PBEsol": 6.8, "r²SCAN": 7.3, "HSE06": 58.7}, "run_times": ["single points of the ground state in VASP, in PBEsol, then r²SCAN, then HSE06, 4 runs (269 to 270 atoms): 4,756 to 7,102 s each on 32 vCPUs (AMD EPYC).", "single points with a core hole in VASP, in PBEsol, then r²SCAN, then HSE06, 23 runs (269 to 270 atoms): 2,694 to 8,938 s each on 32 vCPUs (AMD EPYC, Intel Xeon).", "single points with a core hole and no empty bands in VASP, from PBEsol's ground state, in PBEsol, then r²SCAN, 2 runs (270 atoms): 1,324 to 1,934 s each on 32 vCPUs (AMD EPYC).", "single points with a core hole in VASP, in PBEsol, then r²SCAN (270 atoms): 1,217 s on 32 vCPUs (AMD EPYC)."]}